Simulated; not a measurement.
{"formula": "PbY2Br2", "space_group": "R-3m", "property": "orbital make-up of the electronic states", "method": {"name": "r²SCAN+rVV10, with Löwdin's projections of the states", "program": "our DFT code", "known_error": "In our tests on 61 crystals, our DFT code and VASP agreed within 0.05 eV on a centre and 1 point on a share nine times in ten, but another choice of orbitals often changes a share by 10 to 60% of itself, and typically moves a centre by 0.1 eV, or by 0.3 for an early metal's d and 0.7 for a metal's p."}, "notes": ["Our DFT code projects the states on free atoms' orbitals, made orthogonal by Löwdin's method, and our own script averages over energy, so counts and shares are approximate.", "A shell's centre is the mean energy of the middle 80% of its filled states, over all its element's atoms, and its marks are the means around their 10% and 90% points. Its count includes its share of the bonds, so a formally empty shell has one too.", "Energies are from the valence-band top, and states are counted down to −17 eV. A shell may have gaps between its marks, so its centre is a mean and needn't be a level. Weight in a distant band can pull a mark far out, and the centre too.", "The shares of the highest filled and the lowest empty state are means over any states that are degenerate with them. Those within 0.3 eV can differ, since a flatter band nearby can outweigh that state.", "The rest of the states lies in shells that aren't named, such as most elements' outer s, or in no orbital, as between the atoms. Most metals' empty p shells aren't projected on, so their neighbours' counts and shares take in part of that weight.", "The d shell of Y is wide enough to take in part of the neighbours' states, so its weight in the filled states can be too high.", "These states are calculated without spin–orbit coupling, which would split Br 4p and Pb 6p, and could mix or swap the make-up of the band edges.", "The remaining notes are on the crystal's structure and ground state.", "Without spin–orbit coupling, the gap in r²SCAN+rVV10 of a compound of Pb, Bi or Po can be far wider than the real one, as it is in PbTe and Bi₂Te₃.", "With spin–orbit coupling a gap in r²SCAN+rVV10 is usually too narrow, so it needn't be nearer the real one than the gap without."], "structure": {"cell": {"a": 4.289, "c": 29.513}, "sites": [["Pb", "3a", 0, 0, 0], ["Y", "6c", 0, 0, 0.3925], ["Br", "6c", 0, 0, 0.2179]], "relaxed_in": "r²SCAN+rVV10", "starting_structure": "a calculated one from the Alexandria database"}, "values": {"filled_shells": {"Pb 6s": {"electrons_per_atom": 1.4, "centre_eV": -8.71, "lower_mark_eV": -9.2, "upper_mark_eV": -7.7}, "Pb 6p": {"electrons_per_atom": 3.3, "centre_eV": -1.63, "lower_mark_eV": -3.1, "upper_mark_eV": -0.6}, "Y 4d": {"electrons_per_atom": 1.8, "centre_eV": -2.73, "lower_mark_eV": -7.1, "upper_mark_eV": -0.6}, "Br 4p": {"electrons_per_atom": 5.4, "centre_eV": -5.06, "lower_mark_eV": -5.7, "upper_mark_eV": -4.4}}, "shares_within_0.3_eV_of_the_valence_band_top_percent": {"Y 4d": 52, "Pb 6p": 40, "Br 4p": 7, "the rest": 1}, "shares_within_0.3_eV_of_the_conduction_band_bottom_percent": {"Y 4d": 88, "Br 4p": 5, "Pb 6p": 3, "the rest": 4}, "shares_of_the_highest_filled_state_percent": {"Y 4d": 49, "Pb 6p": 40, "Br 4p": 10, "the rest": 1}, "shares_of_the_lowest_empty_state_percent": {"Y 4d": 91, "Br 4p": 5, "the rest": 4}}, "ground_state": {"method": "r²SCAN+rVV10", "program": "our DFT code", "energy_above_hull_meV_per_atom": 22, "magnetic_order": "none"}, "notes_on_the_results": {"notes": ["The remaining notes are on the crystal's structure and ground state.", "Spin–orbit coupling takes the ground state's density of states at the Fermi level from 0.00 to 0.10 per eV per atom."]}, "run_times": {"this_property": ["Our DFT code, r²SCAN+rVV10 single point with density of states (5 atoms, 8×8×8 k-mesh, 15×15×15 k-mesh for the density of states): 17 s on 16 vCPUs (Intel Xeon)."]}}